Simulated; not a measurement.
{"formula": "La2OSeF2", "space_group": "R-3m", "property": "orbital make-up of the electronic states", "method": {"name": "r²SCAN, with Löwdin's projections of the states", "program": "our DFT code", "known_error": "In our tests on 61 crystals, our DFT code and VASP agreed within 0.05 eV on a centre and 1 point on a share nine times in ten, but another choice of orbitals often changes a share by 10 to 60% of itself, and typically moves a centre by 0.1 eV, or by 0.3 for an early metal's d and 0.7 for a metal's p."}, "notes": ["Our DFT code projects the states on free atoms' orbitals, made orthogonal by Löwdin's method, and our own script averages over energy, so counts and shares are approximate.", "A shell's centre is the mean energy of the middle 80% of its filled states, over all its element's atoms, and its marks are the means around their 10% and 90% points. Its count includes its share of the bonds, so a formally empty shell has one too.", "What a shell has below the lowest energy that is counted, as in the 2s bands of N, O and F, is left out, so its count can be short.", "Energies are from the valence-band top, and states are counted down to −12 eV. A shell may have gaps between its marks, so its centre is a mean and needn't be a level. Weight in a distant band can pull a mark far out, and the centre too.", "The shares of the highest filled and the lowest empty state are means over any states that are degenerate with them. Those within 0.3 eV can differ, since a flatter band nearby can outweigh that state.", "The rest of the states lies in shells that aren't named, such as most elements' outer s, or in no orbital, as between the atoms. Most metals' empty p shells aren't projected on, so their neighbours' counts and shares take in part of that weight.", "The d shell of La is wide enough to take in part of the neighbours' states, so its weight in the filled states can be too high.", "The f shell of La is empty in the free atom, so its count is mixed in from other states, and its weight in the filled states depends much on the projection.", "r²SCAN puts the empty f levels of La too low, so their share of the lowest empty states can be too high.", "These states are calculated without spin–orbit coupling, which would split Se 4p.", "The remaining notes are on the crystal's structure and ground state.", "The gap in r²SCAN is typically 20 to 30% too narrow, by our tests."], "caution": "The crystal's structure or ground state is in some doubt; see the notes after the results.", "structure": {"cell": {"a": 4.154, "c": 44.635}, "sites": [["La", "6c", 0, 0, 0.1332], ["La", "6c", 0, 0, 0.2934], ["O", "6c", 0, 0, 0.1862], ["Se", "6c", 0, 0, 0.4207], ["F", "6c", 0, 0, 0.0358], ["F", "6c", 0, 0, 0.348]], "relaxed_in": "r²SCAN", "starting_structure": "a calculated one from the Open Quantum Materials Database"}, "values": {"filled_shells": {"La 5d": {"electrons_per_atom": 1.2, "centre_eV": -3.17, "lower_mark_eV": -7.5, "upper_mark_eV": -0.8}, "La 4f": {"electrons_per_atom": 0.2, "centre_eV": -2.38, "lower_mark_eV": -5.5, "upper_mark_eV": -0.5}, "O 2p": {"electrons_per_atom": 4.7, "centre_eV": -2.27, "lower_mark_eV": -3.0, "upper_mark_eV": -1.1}, "Se 4p": {"electrons_per_atom": 4.7, "centre_eV": -1.0, "lower_mark_eV": -2.0, "upper_mark_eV": -0.4}, "F 2p": {"electrons_per_atom": 5.5, "centre_eV": -4.98, "lower_mark_eV": -6.1, "upper_mark_eV": -4.0}}, "shares_within_0.3_eV_of_the_valence_band_top_percent": {"Se 4p": 79, "La 5d": 9, "O 2p": 5, "La 4f": 4, "F 2p": 2, "the rest": 2}, "shares_within_0.3_eV_of_the_conduction_band_bottom_percent": {"La 5d": 46, "La 4f": 40, "O 2p": 6, "Se 4p": 1, "the rest": 7}, "shares_of_the_highest_filled_state_percent": {"Se 4p": 81, "La 5d": 5, "La 4f": 5, "O 2p": 5, "F 2p": 2, "the rest": 1}, "shares_of_the_lowest_empty_state_percent": {"La 5d": 74, "La 4f": 16, "O 2p": 6, "Se 4p": 1, "the rest": 3}}, "ground_state": {"method": "r²SCAN", "program": "our DFT code", "energy_above_hull_meV_per_atom": 16, "magnetic_order": "none"}, "notes_on_the_results": {"notes": ["The remaining notes are on the crystal's structure and ground state.", "The crystal lies 16 meV per atom above another structure of this formula, one from OQMD in space group P6_3/m."]}, "run_times": {"this_property": ["Our DFT code, r²SCAN single point with density of states (12 atoms, 7×7×7 k-mesh, 16×16×16 k-mesh for the density of states): 33 s on 16 vCPUs (AMD EPYC)."]}}